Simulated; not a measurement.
{"formula": "Mn2(SO4)3", "space_group": "P2_1/c", "property": "magnetic ground state among collinear orders", "method": {"name": "r²SCAN+U (U = 1.7 eV on Mn)", "program": "dft", "known_error": "On oxides and halides with a U in our tests, it told rightly whether a magnet has a net moment or is an antiferromagnet in 158 of 184, missed measured ordered moments by 0.3 μB on average, and gave an order to 10 of 11 that really have none. Its competing phases and elements may have used any of our builds. Put on one zero, their energies agreed within 0.13 meV per atom in nine of ten, but about one magnetic run in fifty ended in another state."}, "notes": ["The moments are spins alone, and a site's is that within a sphere whose radius is about 0.4 of its atom's shortest bond.", "A label such as Mn1 counts that element's sites, in the structure's order.", "In our tests on oxides, the gap in r²SCAN with a U missed measured ones by 0.5 eV on average, and was about as often too wide as too narrow."], "caution": "Some of these results are doubtful; see the notes after them.", "structure": {"cell": {"a": 8.485, "b": 8.523, "c": 14.023, "beta": 125.84}, "sites": [["Mn", "4e", 0.1282, 0.0297, 0.3834], ["Mn", "4e", 0.3682, 0.0324, 0.117], ["S", "4e", 0.0608, 0.7439, 0.5084], ["S", "4e", 0.2357, 0.1247, 0.8473], ["S", "4e", 0.4815, 0.6225, 0.8598], ["O", "4e", 0.0281, 0.6412, 0.9179], ["O", "4e", 0.0518, 0.0323, 0.784], ["O", "4e", 0.0731, 0.6798, 0.1054], ["O", "4e", 0.098, 0.1325, 0.0548], ["O", "4e", 0.1921, 0.2042, 0.3252], ["O", "4e", 0.2513, 0.6673, 0.5527], ["O", "4e", 0.3129, 0.0766, 0.5495], ["O", "4e", 0.3408, 0.0946, 0.9742], ["O", "4e", 0.3552, 0.0828, 0.8085], ["O", "4e", 0.3667, 0.6252, 0.906], ["O", "4e", 0.3951, 0.5078, 0.7624], ["O", "4e", 0.4847, 0.723, 0.3112]], "relaxed_in": "r²SCAN+U (U = 1.7 eV on Mn)", "starting_structure": "a calculated one from the Materials Project"}, "values": {"magnetic_order": "ferromagnetic", "kind_of_order_is_decided_in_this_method": false, "net_moment_μB_per_formula_unit": 8.0, "magnetisation_T": 0.45, "site_moments_μB": {"Mn1": 3.38, "Mn2": 3.39, "O3": 0.03}, "list_of_orders": [{"order": "parallel spins", "energy_meV_per_magnetic_atom": 0}, {"order": "spins opposed in none of the Mn1–Mn2 pairs at 4.58 Å, all of the Mn1–Mn1 pairs at 4.90 Å and none of the Mn1–Mn2 pairs at 5.20 Å", "energy_meV_per_magnetic_atom": 0.3}, {"order": "spins opposed in half of the Mn1–Mn2 pairs at 4.58 Å, half of the Mn1–Mn1 pairs at 4.90 Å and none of the Mn1–Mn2 pairs at 5.20 Å", "energy_meV_per_magnetic_atom": 1.2}, {"order": "spins opposed in all of the Mn1–Mn2 pairs at 4.58 Å, all of the Mn1–Mn1 pairs at 4.90 Å and none of the Mn1–Mn2 pairs at 5.20 Å", "energy_meV_per_magnetic_atom": 2.3}]}, "ground_state": {"method": "r²SCAN+U", "program": "dft", "energy_above_hull_meV_per_atom": 0}, "notes_on_the_results": {"notes": ["By their coarse meshes of k-points, the list's energies can be several meV off.", "The magnetic order is undecided, since the lowest states are too close to rank with confidence. One of them has opposed spins and no net moment, and the values are for another.", "This is the lowest state found from 54 collinear starts. The list's distances and energies, per Mn, are from rougher runs with fewer k-points, on the structure relaxed from parallel spins. With the full k-points, and relaxed only where that promised a gain, the best other state lies 0.3 meV per Mn higher. The gap depends on the order: in r²SCAN+U and on the same k-points, another state, with opposed spins and no net moment, has a gap that is 0.20 eV wider. The list leaves out further states, from +1.9 up.", "The electrons with a U may settle in several states, and this is the lowest that a search found in this cell."]}}